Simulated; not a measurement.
{"formula": "SrMo2(PO4)3", "space_group": "P-1", "property": "refractive index and optical absorption", "method": {"name": "r²SCAN+U by independent particles, moved to HSE06's gap, without excitons, local fields, phonons or spin–orbit coupling", "program": "dft", "known_error": "We have no test on magnets, and in our tests on 54 other crystals with direct gaps over 1.2 eV, it missed the refractive index measured below the gap by 3% on average."}, "notes": ["In a magnet one shift for all transitions is crude, and those within an ion's own shell, which colour many such crystals, are missing.", "The onsets share the error of HSE06's gap. In our one test on a magnet of a 4d or 5d metal HSE06's gap was about 2 eV wider than the measured one, and in 44 magnetic insulators of 3d metals it missed by 0.7 eV on average.", "The remaining notes are on the crystal's structure and ground state.", "The gap in r²SCAN+U may be too narrow, but a U on Mo or W can also open a gap in a crystal that is really a metal.", "r²SCAN+U can choose the wrong magnetic order, or give one to a crystal that really has none.", "With a U, an order of the d orbitals can distort a crystal far more than it really does."], "caution": "Some of these results are doubtful; see the notes after them.", "structure": {"cell": {"a": 8.557, "b": 8.592, "c": 9.139, "alpha": 62.18, "beta": 89.88, "gamma": 60.35}, "sites": [["Sr", "1a", 0, 0, 0], ["Sr", "1f", 0.5, 0, 0.5], ["Mo", "2i", 0.1464, 0.707, 0.4434], ["Mo", "2i", 0.3533, 0.2959, 0.0562], ["P", "2i", 0.039, 0.5021, 0.2518], ["P", "2i", 0.2465, 0.7913, 0.7523], ["P", "2i", 0.459, 0.7874, 0.2511], ["O", "2i", 0.005, 0.383, 0.4235], ["O", "2i", 0.1022, 0.0034, 0.7353], ["O", "2i", 0.1036, 0.6325, 0.2716], ["O", "2i", 0.1346, 0.3386, 0.9045], ["O", "2i", 0.186, 0.8081, 0.5839], ["O", "2i", 0.2018, 0.326, 0.2377], ["O", "2i", 0.2454, 0.6207, 0.9123], ["O", "2i", 0.262, 0.8337, 0.2729], ["O", "2i", 0.3893, 0.4149, 0.5839], ["O", "2i", 0.4381, 0.7639, 0.7594], ["O", "2i", 0.4634, 0.7782, 0.0891], ["O", "2i", 0.4685, 0.9677, 0.2367]], "relaxed_in": "r²SCAN+U (U = 2.7 eV on Mo)", "starting_structure": "a calculated one from the Materials Cloud three-dimensional crystals database, as copied in the data set Massive Atomic Diversity"}, "values": {"refractive_index_at_long_wavelengths": 1.81, "electronic_permittivity": 3.29, "refractive_index_at_589_nm": 1.81, "refractive_index_at_589_nm_by_polarisation": {"at 48° from b": 1.76, "at 17° from a": 1.8, "at 20° from c": 1.88}, "birefringence_at_long_wavelengths": 0.104, "birefringence_at_589_nm": 0.124, "abbe_number": null, "onset_of_direct_absorption_at_1_per_μm_eV": 1.55, "onset_above_band_gap_eV": 0.04, "onset_of_direct_absorption_at_10_per_μm_eV": 3.7, "direct_absorption_at_589_nm_per_μm": 0.5, "efficiency_of_an_ideal_solar_cell_0.5_μm_thick_by_direct_absorption_percent": 15.2}, "ground_state": {"method": "r²SCAN+U", "program": "dft", "energy_above_hull_meV_per_atom": 0, "magnetic_order": "antiferromagnetic", "kind_of_order_is_decided_in_this_method": false}, "notes_on_the_results": {"notes": ["Every transition is moved up by 0.11 eV, which makes the least direct gap 1.50 eV, as in HSE06. That is also its band gap.", "The transition across r²SCAN+U's least direct gap is weak: its Kane energy 2|p|²/m is 0.01 eV, as a mean over polarisations. No transition at that point up to 3.0 eV higher has a mean Kane energy of 1 eV.", "Some polarisation reaches 1 per μm at 1.52 eV, and each has done so by 2.66 eV. But they don't all reach it at once until 3.59 eV.", "Up to 9 eV, the mean ε₂, smoothed, has 6 peaks, of which the lowest in energy and the most prominent are 0.33 at 1.7 eV, 0.93 at 3.8 eV, 1.2 at 5.5 eV and 2.7 at 8.3 eV.", "Light of 589 nm lies above the direct gap, so the index there is the real part of a complex one, which we haven't tested and which can change fast with the wavelength. The mean index rises by 0.0727 from 656 to 486 nm, for an Abbe number of 11.2, which doesn't count, since the crystal absorbs at or near those wavelengths.", "Sunlight (AM1.5G) offers 28.9 mA/cm² above the band gap of 1.50 eV, of which a film 500 nm thick on a mirror, with no reflection at its front, absorbs 13.9. With only the radiative loss of a perfect absorber with that gap, a film's efficiency would be 15.2%.", "HSE06 can hold up moments and open a false gap in a compound of a 4d or 5d metal that is really a metal, as many ruthenates and molybdates are.", "The remaining notes are on the crystal's structure and ground state.", "The crystal's relaxation began in space group R-3c with 36 atoms in the primitive cell, and didn't keep that symmetry.", "The magnetic order is undecided, since the lowest states are too close to rank with confidence.", "Against the structure on which the magnetic orders were first compared, the lowest one's relaxation strains the crystal by up to 1.7% and shifts atoms by up to 0.31 Å."]}, "run_times": {"this_property": ["HSE06 single point, 2 runs (72 atoms, 4 k-points, spin-polarised): 13 to 14 min each on 32 vCPUs.", "PBEsol+U single point, 2 runs (72 atoms, 4 k-points, spin-polarised): 24 s each on 16 vCPUs (AMD EPYC).", "PBEsol+U search for the lowest filling of the orbitals (72 atoms, 4 k-points, spin-polarised, light settings): 2.5 min on 16 vCPUs (Intel Xeon).", "r²SCAN+U single point with independent-particle optics, 2 runs (72 atoms, 108 k-points, spin-polarised): 6.6 min (1 k-point for the optics, 151 empty bands) and 2.4 h (271 empty bands) on 32 vCPUs.", "Together these used 97 vCPU-hours."]}}